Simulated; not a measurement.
{"formula": "Mn3PdO8", "space_group": "R-3m", "property": "magnetocrystalline anisotropy and orbital moments", "method": {"name": "r²SCAN with spin–orbit coupling, in the projected form, by second variation, without the spins' canting", "program": "dft", "known_error": "On insulators with first-row d³ or high-spin d⁵ ions in our tests, it missed the measured anisotropy by up to 0.35 meV per magnetic atom. On eight of those in the DFT code, second variation missed by up to 0.13 meV, which was half of that crystal's measured value, and gave the wrong sign for one with a tiny anisotropy. r²SCAN has no unique form for spins that can tilt. On 60 random magnets with small cells, in the DFT code but with older PAW data and coarser k-meshes, the spin–orbit part in its multicollinear form, which we trust less, differed from the projected form's by a median of 21%, and had the other sign for 6."}, "notes": ["These values belong to the calculated collinear order, which may well not be the real one, and another order would have others.", "The anisotropy field is 2K/M, the magnetic hardness is √(K/μ₀M²), and the bound on the energy product is for a coercivity as large as that field.", "The anisotropy is for 0 K, and includes the dipolar energy. We haven't tested the orbital moments against measurements.", "The remaining notes are on the crystal's structure and ground state.", "In our tests on oxides, the gap in r²SCAN with a U missed measured ones by 0.5 eV on average, and was about as often too wide as too narrow.", "r²SCAN+U+rVV10 can choose the wrong magnetic order, or give one to a crystal that really has none."], "caution": "Some of these results are doubtful; see the notes after them.", "values": {"anisotropy_constant_MJ_per_m3": 0.55, "anisotropy_energy_meV_per_magnetic_atom": 0.15, "easy_axis": "c", "direction_is_clear_of_the_known_error": false, "anisotropy_field_T": 1.7, "magnetic_hardness_parameter": 1.02, "bound_on_the_energy_product_kJ_per_m3": 132, "spin_magnetisation_T": 0.82, "orbital_moments_μB": {"spins along c": {"Mn": -0.015, "Pd": 0.008}, "spins along a": {"Mn": -0.011, "Pd": 0.002}}}, "structure": {"cell": {"a": 5.818, "c": 13.163}, "sites": [["Mn", "9d", 0.5, 0, 0.5], ["Pd", "3b", 0, 0, 0.5], ["O", "6c", 0, 0, 0.2384], ["O", "18h", 0.1604, 0.8396, 0.0937]], "relaxed_in": "r²SCAN+U+rVV10 (U = 1.7 eV on Mn)", "starting_structure": "a calculated one, made by putting other elements into a structure from the Materials Project or the Crystallography Open Database and relaxing it with the learned potential PET-OMat"}, "ground_state": {"method": "r²SCAN+U+rVV10", "program": "dft", "energy_above_hull_meV_per_atom": 81, "magnetic_order": "ferromagnetic", "kind_of_order_is_decided_in_this_method": false}, "notes_on_the_results": {"notes": ["Spin–orbit coupling is added to the collinear state by second variation. In r²SCAN the spin moments within atomic spheres are Mn 2.60, Pd 0.03 μB. This calculation leaves out the U, so its moments and gap differ from the ground state's. Without spin–orbit coupling, and on a rough k-mesh, the gap is about 1.6 eV.", "The easy axis comes out as c. Spins at right angles to it, along a, cost 0.149 meV per magnetic atom more, so K = 0.55 MJ/m³. In our tests on insulators semilocal functionals have missed by as much as this K, so which direction is easiest is in some doubt.", "In meV per magnetic atom, the energy along a less that along c is made of +0.191 from spin–orbit coupling in second variation and −0.043 from the dipolar fields between the atoms (without a sample's shape). Half the change in each element's spin–orbit energy is Mn +0.191, Pd −0.005, O +0.004. That splits what two elements cause together equally between them, and would add up to the first part if second order were exact.", "Orbital moments are means over a site's atoms, projected on orthogonalised (Löwdin) atomic orbitals, in second variation, and positive where parallel to the atom's spin.", "The dipolar part is summed over the spin density of the run without spin–orbit coupling. It leaves out each atom's field on itself, taking an atom to be all the points that lie nearest to it. With touching spheres as the atoms, it would be −0.035 meV per magnetic atom, in place of −0.043.", "In its projected form, r²SCAN sees the spin density only along the direction that is being tested, so a tilt of the spins away from that direction has no exchange field. Symmetry lets the spins cant when they lie along some of these directions. The projected form leaves out the energy of that canting, which can exceed the whole anisotropy, and reverse its sign. Second variation in the multicollinear form, which includes canting but can also give an ion a false anisotropy, above all one of spin ½, would make the whole energy along a less that along c +0.132 meV per magnetic atom, in place of +0.149.", "The finest k-mesh has 512 points, with a smearing of 0.05 eV. The directions are compared by their free energies at that smearing. The PAW data and the cutoff, of 594 eV, are the defaults of the DFT code.", "The remaining notes are on the crystal's structure and ground state.", "The magnetic order is undecided, since the lowest states are too close to rank with confidence.", "The gap depends on the order: in r²SCAN+U+rVV10 and on the same k-points, another state, with opposed spins and no net moment, has a gap that is 0.13 eV wider."]}, "run_times": {"this_property": ["r²SCAN single point (12 atoms, 4×4×4 k-mesh, spin-polarised): 13 s on 4 vCPUs (Intel Xeon).", "NumPy and SciPy, dipolar sum over the spin density: 8 s on 4 vCPUs (Intel Xeon).", "r²SCAN single point with force-theorem magnetic anisotropy, continued from the converged state, 2 runs (12 atoms, 4×4×4 k-mesh, 8×8×8 k-mesh for the non-self-consistent bands, spin-polarised): 74 s to 1.9 min each on 4 vCPUs (Intel Xeon).", "Together these used 14 vCPU-minutes."]}}